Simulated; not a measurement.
{"material": "amorphous SiO₂/largely crystalline HfO₂ with an oxide layer of 75% Sr and 25% Al", "family": "dipole layers between amorphous silica and largely crystalline hafnia", "design": {"dopant": "Al", "codopant": "Sr", "share": 75}, "added_cations_1e14_per_cm2": {"Al": 1.81, "Sr": 5.44}, "method": "Learned potentials made this structure. NEP89 quenched the two films, and PET-MAD relaxed them, and then, with every mass set to 25 u, melted the middle of the stack at 5000 K, held it at 3200 K for 4.5 ps, cooled it to 1400 K in 9 ps and then to 100 K, and relaxed it. r²SCAN at 500 eV (PAW, Γ point, dipole correction) then relaxed it for up to 12 steps, towards 0.12 eV/Å. Atoms tagged 0 stayed where the potentials put them, and those tagged 2 moved as one body. The undoped stacks' and crystalline oxides' values were calculated beforehand in the DFT code, with the same PAW files. A threshold shift is the vacuum step of a blank, which is the same stack with a layer of HfO₂, less this stack's.", "check_against_measurements": "This method missed its check: for six elements, differences between mean shifts were 0.32 V off, where 0.25 was allowed and predicting no change gives 0.44. That supports a large change's direction, and not its size. The other quantities are unchecked. Measured with Al alone, in other stacks: +40 mV for each 10¹⁴/cm² (Suarez-Segovia et al., IEEE Electron Device Letters), and +0.12 V for 0.56 nm of its oxide (Zheng et al., IEEE Transactions on Electron Devices, 2022). Measured with Sr alone, in other stacks: the most negative of five caps of unknown dose (Kirsch et al., Applied Physics Letters, 2008), whose shifts were 0.25 to 0.6 V in size (Sivasubramani et al., VLSI Symposium 2007).", "limits": "There is no silicon channel, gate metal or fixed charge, and the layer was put at the interface by hand. The potentials have no explicit long-range electrostatics. PET-MAD's energies favour large dipoles more than r²SCAN's do, so it probably exaggerates differences between layers. The slab's free faces can set its gap. The melt's height is fixed by an assumed volume for each oxide, which the added thickness mostly repeats.", "note": "This is one small glass. Its step scatters from glass to glass by 0.6 to 1.2 V, depending on the layer, so only the mean of many is a prediction. A state's shares are as the DFT code divides it among the atoms, and another division would give other shares.", "zero_of_the_shifts": "The blank only adds HfO₂ to HfO₂, which should shift nothing, yet its vacuum step lies 0.26 ± 0.05 V from that of the stack with no layer, for an unknown cause. So the zero of these shifts is unsure by about that much, and those from the blank were mostly more negative than the measured ones.", "threshold_shift_of_all_cells_V": {"mean": -0.864, "standard_error": 0.083, "cells": 128, "mean_from_the_stack_with_no_layer": -0.599}, "r2SCAN": {"vacuum_step_hafnia_less_silica_eV": -1.557, "slab_gap_eV": 4.124, "highest_filled_state_shares": {"O": 0.94, "Si": 0.01, "Hf": 0.0, "Sr": 0.02, "Al": 0.02}, "lowest_empty_state_shares": {"O": 0.48, "Si": 0.01, "Hf": 0.44, "Sr": 0.06, "Al": 0.01}, "threshold_shift_V": 0.783, "largest_force_left_eV_per_angstrom": 0.1, "dopants": {"Al": {"effective_coordination_number": 3.92, "oxygen_bond_angstrom": 1.763, "share_of_its_oxygens_on_Si": 0.38, "share_of_its_oxygens_on_Hf": 0.5}, "Sr": {"effective_coordination_number": 4.99, "oxygen_bond_angstrom": 2.5, "share_of_its_oxygens_on_Si": 0.35, "share_of_its_oxygens_on_Hf": 0.7}}, "Si_O_Si_bridges": 44, "oxygens_on_one_Si": 9, "O_O_bonds": 0}, "structure_from_the_learned_potentials": {"cell_angstrom": [10.5, 10.5, 29.0], "elements": "O O O O O O Si O O O O Si O Si O O O O O O Si Si O O O Si O O Si Si O O Si O O O Si Si O O O Si O Si O Si O O O O O Si Si Si O O Si Si O Si O Si O Si O O O Si O O O Si O O O Hf O O O Hf Hf Hf O O O Hf Hf O O O O O O O O O O O Hf O O Hf O Hf O Hf O O Hf Hf O O Hf O O Hf Hf Hf O O O O O Hf Hf Hf O O O O O O Hf O O O Hf Hf O O Hf Hf O O Sr Sr Sr O Sr Sr Al O O O O O Al Sr O O O", "tags": "10001101011011010100010001101011110100110100101110011000110110110010001012112222121121221212222111111221211221212112211222212111121221121112221211111111111111111", "positions_angstrom": [[10.382, 9.346, 12.338], [0.661, 9.747, 8.182], [6.392, 0.08, 5.917], [7.056, 6.276, 7.807], [9.384, 1.116, 11.839], [6.708, 4.339, 9.762], [3.548, 4.322, 8.428], [2.286, 10.333, 12.378], [1.014, 5.761, 5.559], [2.272, 8.793, 10.258], [8.275, 5.708, 14.786], [2.032, 4.522, 5.858], [2.501, 4.791, 12.022], [7.398, 8.953, 9.695], [0.21, 8.219, 6.064], [8.709, 1.982, 9.421], [8.786, 9.761, 6.906], [3.623, 5.34, 9.647], [6.623, 9.384, 8.331], [3.448, 2.837, 9.076], [7.683, 5.137, 8.738], [5.56, 7.643, 11.921], [4.848, 4.446, 7.459], [6.923, 8.059, 5.981], [3.56, 4.6, 5.206], [9.785, 6.943, 9.351], [0.168, 5.423, 15.244], [0.083, 6.417, 7.97], [1.658, 10.06, 9.427], [8.781, 2.547, 7.931], [8.82, 8.272, 9.252], [10.0, 6.86, 13.091], [2.824, 8.926, 11.788], [6.516, 7.978, 10.649], [0.452, 0.403, 5.803], [0.678, 1.351, 13.365], [10.4, 6.648, 6.36], [6.131, 1.59, 6.484], [0.232, 7.21, 10.623], [7.916, 9.862, 16.161], [1.228, 3.154, 5.409], [0.386, 7.797, 12.116], [7.602, 1.926, 7.043], [0.953, 1.858, 6.37], [6.403, 7.466, 13.313], [5.069, 4.354, 5.852], [8.776, 5.763, 9.756], [4.735, 6.29, 11.73], [7.07, 2.271, 11.428], [2.431, 1.623, 6.979], [10.278, 2.245, 7.424], [0.534, 0.395, 12.033], [8.199, 1.296, 10.773], [3.51, 1.493, 8.172], [5.62, 2.829, 5.532], [5.017, 1.381, 7.638], [9.677, 6.54, 14.625], [6.457, 3.792, 11.298], [8.871, 6.285, 5.874], [3.836, 5.016, 11.244], [0.853, 0.55, 10.422], [7.275, 6.494, 6.215], [9.641, 7.91, 15.485], [9.411, 9.248, 16.357], [2.263, 4.556, 7.47], [8.531, 4.134, 7.799], [7.587, 10.32, 10.536], [10.399, 9.663, 6.736], [6.222, 5.468, 5.46], [3.064, 0.186, 8.981], [1.958, 7.765, 12.579], [7.186, 9.444, 6.796], [5.868, 9.309, 18.047], [4.032, 10.15, 23.782], [2.214, 9.461, 18.119], [7.482, 0.088, 18.372], [9.268, 2.504, 21.78], [7.528, 7.71, 23.736], [7.534, 10.153, 23.784], [5.779, 3.751, 23.364], [4.079, 5.382, 18.546], [7.53, 1.093, 22.259], [2.653, 4.007, 17.787], [3.996, 1.37, 19.962], [4.029, 2.458, 23.731], [4.089, 10.426, 18.114], [4.034, 6.338, 22.258], [9.281, 10.474, 21.97], [5.829, 1.362, 18.008], [4.028, 4.901, 23.79], [0.6, 1.324, 20.108], [2.274, 2.497, 21.779], [0.534, 4.897, 23.794], [9.276, 7.751, 21.779], [5.783, 10.475, 21.967], [7.43, 1.329, 20.069], [7.534, 3.86, 19.93], [7.472, 6.597, 20.182], [2.282, 2.755, 19.665], [0.493, 9.157, 19.915], [3.989, 3.915, 19.967], [5.783, 9.003, 23.356], [5.777, 2.501, 21.776], [9.199, 3.891, 15.828], [7.529, 4.902, 23.794], [9.336, 7.847, 19.68], [5.602, 5.443, 15.142], [0.524, 2.455, 23.735], [9.278, 3.752, 23.369], [5.808, 8.031, 19.685], [5.782, 5.222, 21.974], [0.11, 10.294, 16.08], [7.531, 6.341, 22.264], [4.108, 6.599, 20.171], [0.433, 2.972, 16.063], [2.284, 9.0, 23.357], [0.535, 6.335, 22.262], [9.271, 2.729, 19.624], [2.136, 1.492, 17.924], [2.29, 7.747, 21.772], [7.523, 2.459, 23.737], [4.038, 7.708, 23.73], [9.282, 5.225, 21.982], [0.549, 0.071, 18.46], [4.03, 1.089, 22.257], [2.28, 8.011, 19.637], [0.544, 6.662, 20.074], [2.638, 6.742, 18.088], [0.493, 3.753, 19.523], [0.539, 7.706, 23.729], [4.066, 9.104, 19.763], [2.282, 5.219, 21.972], [9.282, 9.004, 23.362], [7.047, 4.691, 12.491], [8.782, 3.995, 17.728], [0.532, 10.146, 23.788], [7.411, 5.353, 18.566], [5.725, 2.67, 19.632], [7.91, 2.697, 15.093], [2.279, 10.471, 21.968], [0.53, 1.087, 22.261], [2.28, 3.751, 23.364], [9.25, 1.243, 18.227], [5.783, 7.75, 21.772], [5.693, 8.086, 15.859], [1.592, 3.602, 13.66], [8.876, 0.776, 14.18], [8.933, 6.6, 18.114], [5.477, 3.136, 15.709], [0.612, 5.509, 17.853], [6.688, 5.739, 13.835], [4.146, 9.988, 16.207], [7.627, 9.132, 19.788], [5.726, 4.099, 18.055], [9.494, 9.125, 17.98], [5.773, 6.644, 18.132], [2.078, 2.764, 16.662], [2.286, 0.099, 14.843], [4.414, 8.816, 12.077], [3.094, 2.486, 15.309], [4.845, 3.724, 11.456]]}, "structure_after_r2SCAN": {"cell_angstrom": [10.5, 10.5, 29.0], "elements": "O O O O O O Si O O O O Si O Si O O O O O O Si Si O O O Si O O Si Si O O Si O O O Si Si O O O Si O Si O Si O O O O O Si Si Si O O Si Si O Si O Si O Si O O O Si O O O Si O O O Hf O O O Hf Hf Hf O O O Hf Hf O O O O O O O O O O O Hf O O Hf O Hf O Hf O O Hf Hf O O Hf O O Hf Hf Hf O O O O O Hf Hf Hf O O O O O O Hf O O O Hf Hf O O Hf Hf O O Sr Sr Sr O Sr Sr Al O O O O O Al Sr O O O", "tags": "10001101011011010100010001101011110100110100101110011000110110110010001012112222121121221212222111111221211221212112211222212111121221121112221211111111111111111", "positions_angstrom": [[10.369, 9.303, 12.321], [0.661, 9.747, 8.182], [6.392, 0.08, 5.917], [7.056, 6.276, 7.807], [9.376, 1.087, 11.814], [6.691, 4.326, 9.732], [3.548, 4.322, 8.428], [2.276, 10.304, 12.352], [1.014, 5.761, 5.559], [2.278, 8.771, 10.237], [8.26, 5.609, 14.718], [2.032, 4.522, 5.858], [2.488, 4.806, 12.018], [7.398, 8.939, 9.689], [0.21, 8.219, 6.064], [8.709, 1.98, 9.418], [8.786, 9.761, 6.906], [3.617, 5.339, 9.647], [6.623, 9.384, 8.331], [3.448, 2.837, 9.076], [7.683, 5.137, 8.738], [5.564, 7.616, 11.908], [4.848, 4.446, 7.459], [6.923, 8.059, 5.981], [3.56, 4.6, 5.206], [9.784, 6.929, 9.348], [0.146, 5.348, 15.206], [0.083, 6.417, 7.97], [1.664, 10.046, 9.417], [8.781, 2.547, 7.931], [8.82, 8.258, 9.252], [10.009, 6.804, 13.062], [2.826, 8.904, 11.766], [6.522, 7.957, 10.641], [0.452, 0.403, 5.803], [0.648, 1.282, 13.361], [10.4, 6.648, 6.36], [6.131, 1.59, 6.484], [0.249, 7.179, 10.607], [7.825, 9.772, 16.093], [1.228, 3.154, 5.409], [0.391, 7.758, 12.101], [7.602, 1.926, 7.043], [0.953, 1.858, 6.37], [6.402, 7.413, 13.299], [5.069, 4.354, 5.852], [8.769, 5.758, 9.764], [4.742, 6.264, 11.722], [7.039, 2.24, 11.391], [2.431, 1.623, 6.979], [10.278, 2.245, 7.424], [0.515, 0.354, 12.012], [8.188, 1.279, 10.755], [3.51, 1.493, 8.172], [5.62, 2.829, 5.532], [5.017, 1.381, 7.638], [9.652, 6.453, 14.581], [6.44, 3.763, 11.255], [8.871, 6.285, 5.874], [3.825, 5.006, 11.239], [0.846, 0.524, 10.411], [7.275, 6.494, 6.215], [9.555, 7.815, 15.439], [9.313, 9.15, 16.302], [2.263, 4.556, 7.47], [8.531, 4.134, 7.799], [7.582, 10.302, 10.529], [10.399, 9.663, 6.736], [6.222, 5.468, 5.46], [3.064, 0.186, 8.981], [1.963, 7.75, 12.57], [7.186, 9.444, 6.796], [5.791, 9.174, 17.994], [3.943, 10.008, 23.705], [2.134, 9.335, 18.062], [7.399, -0.047, 18.319], [9.179, 2.361, 21.704], [7.439, 7.568, 23.66], [7.445, 10.01, 23.708], [5.69, 3.609, 23.288], [3.993, 5.246, 18.482], [7.442, 0.95, 22.183], [2.567, 3.877, 17.724], [3.903, 1.231, 19.882], [3.941, 2.315, 23.655], [4.016, 10.292, 18.062], [3.945, 6.195, 22.182], [9.192, 10.331, 21.894], [5.745, 1.233, 17.94], [3.94, 4.758, 23.713], [0.527, 1.185, 20.032], [2.185, 2.355, 21.703], [0.445, 4.755, 23.718], [9.187, 7.609, 21.702], [5.694, 10.332, 21.891], [7.336, 1.194, 20.0], [7.447, 3.728, 19.852], [7.382, 6.452, 20.104], [2.193, 2.62, 19.592], [0.395, 9.022, 19.835], [3.9, 3.781, 19.904], [5.695, 8.86, 23.28], [5.688, 2.358, 21.7], [9.139, 3.809, 15.747], [7.44, 4.76, 23.717], [9.247, 7.715, 19.606], [5.592, 5.339, 15.083], [0.435, 2.313, 23.658], [9.189, 3.61, 23.292], [5.727, 7.888, 19.616], [5.694, 5.079, 21.898], [0.021, 10.193, 16.049], [7.442, 6.198, 22.188], [4.028, 6.458, 20.101], [0.36, 2.879, 15.995], [2.196, 8.857, 23.281], [0.446, 6.192, 22.185], [9.183, 2.601, 19.55], [2.042, 1.365, 17.84], [2.201, 7.604, 21.696], [7.435, 2.316, 23.661], [3.949, 7.566, 23.653], [9.194, 5.082, 21.906], [0.464, -0.058, 18.385], [3.942, 0.946, 22.18], [2.19, 7.884, 19.564], [0.46, 6.527, 20.0], [2.56, 6.617, 18.022], [0.406, 3.618, 19.459], [0.451, 7.563, 23.652], [3.984, 8.961, 19.698], [2.194, 5.077, 21.895], [9.193, 8.861, 23.286], [7.06, 4.657, 12.432], [8.71, 3.868, 17.648], [0.443, 10.004, 23.711], [7.326, 5.218, 18.487], [5.637, 2.538, 19.557], [7.86, 2.615, 15.014], [2.19, 10.329, 21.892], [0.441, 0.945, 22.185], [2.191, 3.608, 23.288], [9.159, 1.118, 18.169], [5.695, 7.607, 21.696], [5.623, 7.962, 15.808], [1.568, 3.531, 13.596], [8.852, 0.692, 14.143], [8.848, 6.472, 18.042], [5.417, 3.008, 15.637], [0.537, 5.375, 17.8], [6.674, 5.67, 13.784], [4.076, 9.867, 16.155], [7.543, 8.995, 19.738], [5.636, 3.963, 17.988], [9.374, 9.014, 17.921], [5.686, 6.511, 18.056], [1.999, 2.646, 16.591], [2.218, -0.01, 14.816], [4.416, 8.789, 12.062], [3.034, 2.373, 15.255], [4.828, 3.707, 11.437]]}, "run_times": ["melt and quench of 2 cells with the learned potential PET-MAD, 64 runs (161 atoms): 2,512 to 5,317 s each on 4 vCPUs (AMD EPYC, Intel Xeon).", "r²SCAN relaxation, 128 runs (161 atoms): 124 to 1,238 s each on 16 vCPUs (AMD EPYC, Intel Xeon).", "HSE06 single point, 4 runs (161 atoms): 548 to 778 s each on 16 vCPUs (AMD EPYC, Intel Xeon)."]}